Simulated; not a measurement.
{"formula": "ZnO", "space_group": "R3m", "property": "Seebeck coefficient against doping and temperature", "of": {"carriers": "holes"}, "method": {"name": "Boltzmann equation at a constant relaxation time, on HSE06's bands with spin–orbit coupling, as our own script fitted them to its levels and r²SCAN's", "program": "The DFT code and BoltzTraP2 26.3.1", "known_error": "In our only tests with gaps over 1 eV in r²SCAN, on three oxides and TiCoSb, whose gaps reach 2.2 eV, it fell short of all 14 measured coefficients, typically by a third."}, "notes": ["BoltzTraP2 interpolated the bands from 111 k-points that symmetry leaves distinct, and misses further points near the edges by about 1 meV.", "Each mass is that of one parabolic band with as many holes and the same conductivity or Seebeck coefficient.", "The values without an axis are for grains of all orientations side by side.", "While one sign of carrier conducts, the coefficient depends on how the relaxation time changes with energy, and not on its length. The second set of values has scattering in proportion to the density of states, which in doped crystals missed measurements by more, nearly always falling short, and sometimes had the wrong sign.", "Doping only moves the Fermi level in the static crystal's bands, which is crude at 10²¹ per cm³. Phonon drag and polarons are left out, and whether the crystal can be so doped or so heated isn't calculated.", "The remaining notes are on the crystal's structure and ground state.", "The gap of an oxide of Zn, Cd, In or tetravalent Sn in r²SCAN is often half the real one."], "caution": "Some of these results are doubtful; see the notes after them.", "values": {"net_doping_per_cm3": [1e+18, 1e+19, 1e+20, 1e+21], "seebeck_coefficient_microvolt_per_K": {"300 K": [644, 446, 256, 101], "600 K": [745, 546, 350, 166], "900 K": [797, 599, 402, 211]}, "seebeck_coefficient_with_scattering_by_density_of_states_microvolt_per_K": {"300 K": [560, 364, 186, 69], "600 K": [680, 482, 289, 123], "900 K": [740, 542, 346, 163]}, "seebeck_coefficient_by_axis_microvolt_per_K": {"a": {"300 K": [639, 442, 252, 100], "600 K": [743, 545, 349, 168], "900 K": [799, 601, 404, 214]}, "c": {"300 K": [657, 460, 269, 105], "600 K": [748, 550, 353, 163], "900 K": [793, 595, 397, 203]}}, "conductivity_over_relaxation_time_1e18_per_ohm_m_s": {"300 K": [0.014, 0.14, 1.4, 14], "600 K": [0.014, 0.14, 1.4, 14], "900 K": [0.014, 0.14, 1.4, 14]}, "conductivity_over_relaxation_time_by_axis_1e18_per_ohm_m_s": {"a": {"300 K": [0.016, 0.16, 1.6, 15], "600 K": [0.015, 0.15, 1.5, 15], "900 K": [0.015, 0.15, 1.5, 14]}, "c": {"300 K": [0.012, 0.12, 1.2, 13], "600 K": [0.012, 0.12, 1.2, 13], "900 K": [0.012, 0.12, 1.2, 12]}}, "fermi_level_below_the_valence_band_top_eV": {"300 K": [-0.12, -0.06, 0.01, 0.11], "600 K": [-0.3, -0.18, -0.06, 0.09], "900 K": [-0.51, -0.33, -0.15, 0.05]}, "conductivity_mass_in_electron_masses": {"300 K": [2.0, 2.0, 2.0, 2.0], "600 K": [2.0, 2.0, 2.0, 2.0], "900 K": [2.0, 2.0, 2.0, 2.1]}, "seebeck_mass_in_electron_masses": {"300 K": [3.2, 3.2, 3.3, 3.7], "600 K": [3.5, 3.5, 3.5, 3.6], "900 K": [3.5, 3.5, 3.5, 3.5]}, "highest_power_factor_over_relaxation_time_1e10_W_per_m_K2_s": {"300 K": 15, "600 K": 39, "900 K": 61}, "doping_at_that_power_factor_per_cm3": {"300 K": 8e+20, "600 K": 1e+21, "900 K": 1e+21}, "seebeck_coefficient_at_that_power_factor_microvolt_per_K": {"300 K": 117, "600 K": 166, "900 K": 211}, "gap_of_these_bands_eV": 2.47}, "structure": {"cell": {"a": 3.229, "c": 23.531}, "sites": [["Zn", "3a", 0, 0, 0], ["Zn", "3a", 0, 0, 0.2221], ["Zn", "3a", 0, 0, 0.4444], ["O", "3a", 0, 0, 0.0839], ["O", "3a", 0, 0, 0.3062], ["O", "3a", 0, 0, 0.5283]], "relaxed_in": "r²SCAN", "starting_structure": "a calculated one from the Open Quantum Materials Database"}, "ground_state": {"method": "r²SCAN", "program": "dft", "energy_above_hull_meV_per_atom": 0, "magnetic_order": "none"}, "notes_on_the_results": {"notes": ["The bands are r²SCAN's, corrected by a fit to HSE06's own levels at 61 k-points. Near the edges the fit misses a point that is left out of it by about 3 meV, on average.", "The bands have a gap of 2.47 eV, against a gap of 1.18 eV in r²SCAN with spin–orbit coupling.", "Within 0.3 eV of their top, the valence bands have maxima at Γ (one valley), at Γ (one valley, 0.02 eV lower), at Γ (one valley, 0.06 eV lower), at the zone-boundary point k = (0, 0, 1.5) (one valley, 0.22 eV lower) and further off at other points. Here k is in the reciprocal axes of the conventional cell. Valleys with a barrier of under 15 meV between them count as one.", "The highest power factor is sought among the dopings of 10¹⁷ to 10²¹ per cm³ that give the coefficient the carriers' own sign, and leave the Fermi level within 0.5 eV of the gap. At 600 and 900 K it is still rising at one of those limits."]}, "run_times": {"this_property": ["r²SCAN+SOC single point with band energies (6 atoms, 144 k-points, bands at 72 k-points): 6 s on 16 vCPUs (AMD EPYC).", "r²SCAN+SOC single point with band energies, 3 runs (6 atoms, 144 k-points): from 9 s (bands at 12 k-points) to 13 s (bands at 47 k-points) on 4 vCPUs (AMD EPYC), summing to 31 s.", "Gaussian-process model of a hybrid's correction to the bands, 3 runs: 2 s each on 4 vCPUs (AMD EPYC), summing to 6 s.", "HSE06+SOC single point with band energies, 2 runs (6 atoms, 100 k-points, light settings): 77 s (bands at 20 k-points) and 83 s (bands at 27 k-points) on 16 vCPUs (AMD EPYC).", "BoltzTraP2, band interpolation and Boltzmann transport (6 atoms, 16 bands, 111 irreducible k-points): 9 s on 4 vCPUs (AMD EPYC).", "BoltzTraP2, band interpolation and search for valleys (6 atoms, 16 bands, 111 irreducible k-points): 7 s on 4 vCPUs (AMD EPYC).", "Together these used 48 vCPU-minutes."]}}